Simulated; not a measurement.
{"formula": "BaMg2FeH8", "space_group": "P-3m1", "property": "Mössbauer parameters", "of": {"nucleus": "57Fe"}, "method": {"name": "r²SCAN", "program": "dft", "known_error": "In our tests its isomer shifts missed 37 measured ones by 0.07 mm/s on average, and its splittings were typically a quarter off, but far more in FeSi, FeP and FeSe and where d orbitals are nearly degenerate."}, "notes": ["The parameters are for atoms at rest. Velocities are for the γ ray of 14.41 keV. The splitting has the sign of eQVzz, for the excited level's tabulated quadrupole moment Q of +160 mb (Stone, IAEA, INDC(NDS)-0833, 2021).", "The isomer shift is against α-iron, at room temperature, from the density at the nucleus by a straight line that is fitted to the measured shifts of 37 sites.", "The remaining notes are on the crystal's structure and ground state.", "The gap in r²SCAN is typically 20 to 30% too narrow, by our tests."], "structure": {"cell": {"a": 4.533, "c": 6.911}, "sites": [["Ba", "1a", 0, 0, 0], ["Mg", "2d", "1/3", "2/3", 0.389], ["Fe", "1b", 0, 0, 0.5], ["H", "2d", "1/3", "2/3", 0.1125], ["H", "6i", 0.1598, 0.8402, 0.6353]], "relaxed_in": "r²SCAN", "starting_structure": "a calculated one from the Materials Project"}, "values": {"sites": {"Fe": {"isomer_shift_mm_per_s": -0.04, "quadrupole_splitting_mm_per_s": -0.09, "Vzz_1e21_V_per_m2": -0.57, "asymmetry": 0, "Vzz_axis": "along c"}}}, "ground_state": {"method": "r²SCAN", "program": "dft", "energy_above_hull_meV_per_atom": 0, "magnetic_order": "none"}, "notes_on_the_results": {"notes": ["By Löwdin's projections, Fe's d orbitals hold 7.28 electrons, and dxy + dx²−y² − (dxz + dyz)/2 − dz² is +0.05, with z along the axis of Vzz. These counts move charge from anions to cations, so they compare only between sites with like neighbours, and to about 0.03 electron. A positive imbalance makes Vzz more positive, but uneven p orbitals, which aren't counted, often outweigh it."]}, "run_times": {"this_property": ["r²SCAN single point with electric field gradients (12 atoms, 384 k-points): 8 s on 4 vCPUs (AMD EPYC).", "r²SCAN single point (12 atoms, 384 k-points): 9 s on 4 vCPUs (AMD EPYC).", "Together these used 68 vCPU-seconds."]}}